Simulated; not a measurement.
{"formula": "C20H14F4I2N4O2", "space_group": "P-1", "property": "refractive index and optical absorption", "method": {"name": "r²SCAN+rVV10 by independent particles, moved to HSE06's gap, without excitons, local fields, phonons or spin–orbit coupling", "program": "dft", "known_error": "In our tests on three crystals of molecules or rare-gas atoms the refractive index was 6 to 9% too high, partly because their relaxed cells are denser than the measured ones."}, "notes": ["Local fields, which are strong in a molecule or a molecular ion, would lower the index most along its bonds, and can halve the birefringence, though they hardly changed a carbonate's. If p, d or f levels of I form a band edge, spin–orbit coupling mixes them, which can brighten a weak or forbidden transition, though not one that parity forbids, and can shrink the spread between polarisations.", "The onsets rest on HSE06's gap, which is too narrow in such crystals, and leave out excitons, which lower a real edge and so take back much of that error, or reverse it. In our two tests, that gap lay 0.3 and 0.4 eV above the measured edge of absorption.", "Coordinates of k are in the reciprocal axes of the conventional cell.", "The remaining notes are on the crystal's structure and ground state.", "In a crystal of molecules, the gap in r²SCAN+rVV10 was typically 35 to 45% narrower than by G₀W₀ in our tests."], "caution": "Some of these results are doubtful; see the notes after them.", "structure": {"cell": {"a": 4.989, "b": 9.965, "c": 10.913, "alpha": 78.78, "beta": 79.46, "gamma": 84.09}, "sites": [["C", "2i", 0.0563, 0.4988, 0.43], ["C", "2i", 0.0666, 0.5283, 0.7683], ["C", "2i", 0.0776, 0.3896, 0.8527], ["C", "2i", 0.0902, 0.1478, 0.0207], ["C", "2i", 0.0866, 0.9421, 0.3941], ["C", "2i", 0.1233, 0.1121, 0.5138], ["C", "2i", 0.1241, 0.6424, 0.0422], ["C", "2i", 0.2132, 0.0556, 0.4056], ["C", "2i", 0.2938, 0.2917, 0.8322], ["C", "2i", 0.2996, 0.1692, 0.9175], ["H", "2i", 0.0881, 0.0536, 0.09], ["H", "2i", 0.136, 0.4196, 0.2122], ["H", "2i", 0.2142, 0.5914, 0.7882], ["H", "2i", 0.2982, 0.5696, 0.0237], ["H", "2i", 0.3298, 0.5271, 0.5911], ["H", "2i", 0.4553, 0.3125, 0.7512], ["H", "2i", 0.4646, 0.0911, 0.9045], ["O", "2i", 0.2984, 0.5154, 0.385], ["N", "2i", 0.1187, 0.7599, 0.9592], ["N", "2i", 0.1312, 0.5238, 0.6344], ["I", "2i", 0.49, 0.8554, 0.7425], ["F", "2i", 0.1594, 0.8841, 0.2908], ["F", "2i", 0.2412, 0.2194, 0.5326]], "relaxed_in": "r²SCAN+rVV10", "starting_structure": "a measured one from the Crystallography Open Database"}, "values": {"refractive_index_at_long_wavelengths": 1.79, "electronic_permittivity": 3.2, "refractive_index_at_589_nm": 1.84, "refractive_index_at_589_nm_by_polarisation": {"at 37° from c": 1.69, "at 26° from b": 1.77, "at 53° from a": 2.03}, "birefringence_at_long_wavelengths": 0.304, "birefringence_at_589_nm": 0.338, "abbe_number": 23, "onset_of_direct_absorption_at_1_per_μm_eV": 4.49, "onset_above_band_gap_eV": 0.25, "onset_of_direct_absorption_at_10_per_μm_eV": 4.82, "direct_absorption_at_589_nm_per_μm": 0, "efficiency_of_an_ideal_solar_cell_0.5_μm_thick_by_direct_absorption_percent": 0.0}, "ground_state": {"method": "r²SCAN+rVV10", "program": "dft", "energy_above_hull_meV_per_atom": 325, "magnetic_order": "none"}, "notes_on_the_results": {"notes": ["Every transition is moved up by 0.88 eV, which makes the least direct gap 4.47 eV, as in HSE06. The band gap in HSE06 is 4.24 eV, and without phonons nothing is absorbed between the two.", "The transition across r²SCAN+rVV10's least direct gap, at the zone-boundary point k = (0, 0, 0.5), is weak: its Kane energy 2|p|²/m is 0.30 eV, as a mean over polarisations. The first transition at that point whose mean Kane energy is 1 eV or more lies 0.66 eV higher.", "Some polarisation reaches 1 per μm at 4.47 eV, and at 4.69 eV all of them do, a spread of 0.22 eV. The first polarisation lies at 39° from c and the last at 6° from a, 73° apart.", "Up to 11 eV, the mean ε₂, smoothed by 0.1 eV, has peaks of 4.4 at 6.0 eV, 1.9 at 8.0 eV and 2.9 at 9.1 eV.", "Spin–orbit coupling, which is left out, narrows the least direct gap by 0.08 eV, and may move the onsets by as much."]}, "run_times": {"this_property": ["HSE06 single point with band energies (46 atoms, 12 k-points, bands at 5 k-points): 31 s on 16 vCPUs (Intel Xeon).", "r²SCAN+rVV10 single point with independent-particle optics (46 atoms, 36 k-points, 18-point k-mesh for the optics, 214 bands, k·p interpolation between the k-points): 91 s on 16 vCPUs (Intel Xeon).", "r²SCAN+rVV10 single point with independent-particle optics (46 atoms, 36 k-points, 1 k-point for the optics, 73 empty bands): 37 s on 16 vCPUs (Intel Xeon).", "Together these used 42 vCPU-minutes."]}}